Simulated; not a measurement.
{"film": "amorphous In–Zn oxide (In:Zn = 1:2)", "defect": "one added H", "method": "Plane-wave PAW DFT in VASP 6.6.1, with the potentials In_d, Ga_d_GW, Zn, O and H, at 450 eV, in a periodic amorphous cell of about 72 metal atoms, made self-consistent at the one k-point (¼, ¼, ¼). Each run begins with a rough one in PBEsol, which in a charged cell gives a BRMIX warning, as it starts from neutral atoms. Every run is a single point at a structure that r²SCAN relaxed in our DFT code, in a cell that a learned potential had quenched. A defect's structure is a minimum from a search about one site. It needn't be the lowest there, nor its charge the stable one. The cell has one defect for about 100 O, and a uniform background cancels any charge. Its O are matched to the perfect film's by the least movement, which also names any vacant site, and a distance from the defect is from the nearest of that site and its H. r²SCAN and LAK are meta-GGAs, and HSE06 is a screened hybrid. A quadrupole coupling, as NMR sees it, is C_Q = eQV_zz/h, where V_zz is the largest principal value in size of the electric field gradient at the nucleus, with the atoms at rest and no spin. η is that tensor's asymmetry, from 0 to 1, and near 1 the sign of C_Q means little. Q is 2.85783 for ²H, −25.58 for ¹⁷O, 772 for ¹¹⁵In, 107 for ⁷¹Ga and 122 for ⁶⁷Zn, in mb (Pyykkö, Mol. Phys. 116, 1328, 2018), the last good to 8%. The cores are frozen, so their polarisation is left out. The atoms described are any H, any hydroxyl's O, the nearest metal to any H on metal and, where electrons are trapped, the nearby metal or pair of metals whose spheres gain most s electrons in r²SCAN. Beside an H, those must also match the metals that hold the electrons in our DFT code. If that leaves no O or no metal, the most changed one is added, which is that within 4 Å whose 1s level the defect moves most, up or down. In, Ga and Zn count as bonded to O within 2.65, 2.35 and 2.5 Å, and to H within 2.45, 2.2 and 2.25, and H to O within 1.3.", "film's_making": "The film is modelled by 7 cubic, periodic and stoichiometric cells of 156 atoms, with no surface and no hydrogen of their own. A learned potential cooled each from a melt, at 10 K/ps from 1,900 to 700 K, at no pressure. 1 more of this film's cells was dropped for beginning to crystallise. r²SCAN relaxed the cells to zero pressure, though a cube keeps a shear stress of about 1 GPa, and aged them: it put a vacancy (neutral, and +2) or a proton at each O, or a hydride beside each metal atom, relaxed, undid that and relaxed again, and kept any form that was over 0.04 eV lower with no O–O or metal–metal bond. A wider search can still find lower ones. A sputtered or ALD film isn't made so, and its structure may differ.", "known_errors": "Against PySCF's r²SCAN with all electrons in 11 small molecules, the gradients at In, Ga and Zn were on average 10 to 12% too small with the usual potentials, and 2 to 4% with semicore ones, which free the next s and p shells. With either they were about 4% too small at O, and 3% too large at H. In four cells of amorphous InGaZnO₄, semicore potentials raised In's by 10%, Ga's by 9% and Zn's by 4%. No value here is corrected for that. In five defects' cells with the usual potentials, a cutoff of 600 eV or four k-points moved an element's in r²SCAN by under 1% on average. No larger cell was tried, and no second code has repeated a film.", "lab_check": "Against seven measured couplings of Zn, Ga and O in crystalline oxides and hydroxides, r²SCAN's median miss was 20%, which misses our bar of 15%, LAK's 20% and HSE06's 18%. r²SCAN's were 20 to 26% too small at three Ga, 43% at the one Zn, and up to 17% too large at three O. With semicore potentials, which we tried afterwards, its median miss was 18%. We found none at In or H, or in a film.", "series": "Quadrupole couplings: added H atoms in amorphous In–Zn oxide (In:Zn = 1:2)", "cell": {"name": "cell 3, site 136", "atoms_with_no_defect": "In24 Zn48 O84", "side_Å": 12.44, "film's_density_g/cm³": 6.17}, "charge": "+1", "hydrogen_is": "a hydroxyl", "atoms_within_4_Å_of_the_defect_or_described_below,_by_their_numbers_in_this_cell,_xyz_in_Å": "H 156: 0.00 0.00 0.00; O 74: 0.90 -0.31 0.20; O 150: -0.66 1.33 -1.31; Zn 63: 1.57 1.01 -1.43; Zn 46: -0.98 -0.86 -2.09; Zn 30: 0.91 -2.33 -0.03; In 23: 1.37 0.48 2.15; Zn 58: -0.03 2.64 0.11; O 111: -1.58 -2.27 -0.23; O 93: -0.70 -0.23 2.78; In 20: -2.16 -1.26 1.52; O 107: 0.52 -2.09 -2.00; O 136: -2.59 0.81 1.20; Zn 36: -2.61 1.26 -0.72; O 95: 0.28 2.36 2.02; O 110: 1.71 2.85 -0.67; O 103: -2.91 -0.35 -1.84; O 131: 3.14 0.05 -1.89; In 16: -1.67 1.83 2.87; O 138: 3.36 1.22 1.32; O 78: 2.11 -1.31 2.95; O 124: -0.66 -0.05 -3.82; O 127: 2.91 -2.66 -0.36", "nuclei": [{"nucleus": "²H of atom 156", "is": "a hydroxyl's H", "neighbours_(and_how_many_O_each_metal_has)": "nearest O at 0.974 and 1.98 Å; its O has Zn at 2.04 Å (4 O), In at 2.16 Å (6 O), Zn at 2.20 Å (5 O)", "C_Q_MHz": {"r²SCAN": 0.27, "LAK": 0.27, "HSE06": 0.272}, "η": {"r²SCAN": 0.04, "LAK": 0.04, "HSE06": 0.04}}, {"nucleus": "¹⁷O of atom 74", "is": "a hydroxyl's O", "neighbours_(and_how_many_O_each_metal_has)": "Zn at 2.04 Å (4 O), In at 2.16 Å (6 O), Zn at 2.20 Å (5 O); H at 0.974 Å", "from_the_defect_Å": 0.97, "in_the_perfect_film": "Zn at 1.92 Å (4 O), Zn at 1.98 Å (5 O), In at 2.07 Å (6 O)", "moved_from_there_Å": 0.09, "in_the_perfect_film_in_r²SCAN": {"C_Q_MHz": 4.45, "η": 0.2}, "C_Q_MHz": {"r²SCAN": -5.59, "LAK": -5.96, "HSE06": -5.6}, "η": {"r²SCAN": 0.31, "LAK": 0.27, "HSE06": 0.32}}, {"nucleus": "⁶⁷Zn of atom 46", "is": "the most changed metal within 4 Å", "neighbours": "O at 1.94, 1.95, 2.01, 2.35 and 2.41 Å; nearest metal Zn at 3.00 Å", "from_the_defect_Å": 2.47, "in_the_perfect_film": "O at 1.97, 2.00, 2.08, 2.18 and 2.35 Å; nearest metal Zn at 2.92 Å", "moved_from_there_Å": 0.26, "in_the_perfect_film_in_r²SCAN": {"C_Q_MHz": 25.1, "η": 0.57}, "C_Q_MHz": {"r²SCAN": 38.9, "LAK": 39.6, "HSE06": 39.1}, "η": {"r²SCAN": 0.27, "LAK": 0.27, "HSE06": 0.28}}], "other_atoms_within_4_Å": {"columns": "the atom (and its neighbours), its distance from the defect in Å, C_Q in MHz in the perfect film in r²SCAN, the same here in r²SCAN, LAK and HSE06, and η here in r²SCAN", "rows": ["O 150 (InZn4) 1.98 1.30 1.28 -1.25 1.34 0.99", "Zn 63 (5 O) 2.35 29.1 -22.0 -22.4 -22.7 0.90", "Zn 30 (4 O) 2.51 -23.7 -20.2 -20.6 -21.3 0.32", "In 23 (6 O) 2.60 216 177 175 185 0.56", "Zn 58 (4 O) 2.64 24.8 24.4 24.9 24.7 0.48", "O 111 (In2Zn2) 2.77 2.47 2.49 2.41 2.58 0.66", "O 93 (In4) 2.88 1.80 1.76 1.57 1.91 0.12", "In 20 (5 O) 2.93 273 245 241 259 0.24", "O 107 (In2Zn2) 2.94 2.19 1.97 1.87 2.06 0.76", "O 136 (In2Zn2) 2.97 2.42 2.29 2.13 2.46 0.42", "Zn 36 (4 O) 2.99 -15.6 -14.3 -14.6 -15.0 0.93", "O 95 (In2Zn2) 3.12 2.11 1.64 1.60 1.62 0.28", "O 110 (In2Zn2) 3.39 2.55 2.18 2.06 2.27 0.73", "O 103 (InZn3) 3.46 -2.35 -2.27 -2.13 -2.43 0.24", "O 131 (InZn3) 3.67 -2.41 -2.15 -1.99 -2.22 0.63", "In 16 (6 O) 3.79 101 100 99 106 0.97", "O 138 (In2Zn2) 3.81 1.58 1.83 1.79 1.85 0.68", "O 78 (In2Zn, was In3Zn) 3.85 -2.25 -2.15 -2.05 2.29 0.99", "O 124 (InZn2, was InZn3) 3.88 3.09 3.80 3.60 3.99 0.59", "O 127 (In2Zn3) 3.95 -1.70 -1.83 -1.77 -1.89 0.72"]}, "run_times": ["r²SCAN ground state, with core levels and field gradients, in VASP, 2 runs (156 to 157 atoms): 632 to 704 s each on 16 vCPUs (AMD EPYC).", "LAK ground state, with core levels and field gradients, in VASP (157 atoms): 774 s on 16 vCPUs (AMD EPYC).", "HSE06 ground state, with core levels and field gradients, in VASP (157 atoms): 3,074 s on 16 vCPUs (AMD EPYC)."]}